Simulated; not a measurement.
{"formula": "C6H3CsN2O6", "space_group": "P-1", "property": "effective masses", "method": {"name": "r²SCAN+rVV10 without spin–orbit coupling or phonons, as the bare bands' conductivity masses, averaged over each edge's carriers at 300 K", "program": "The DFT code and BoltzTraP2 26.3.1"}, "notes": ["A carrier's mass is the harmonic mean over directions.", "The distance to the next band is the least at one k-point, among the states within 0.1 eV of the edge.", "A density-of-states mass gives the effective density of states at 300 K, and can lie under the conductivity mass where a band isn't parabolic.", "Coordinates of k are in the reciprocal axes of the conventional cell.", "The remaining notes are on the crystal's structure and ground state.", "The gap in r²SCAN+rVV10 is typically 20 to 30% too narrow, by our tests."], "caution": "Some of these results are doubtful; see the notes after them.", "structure": {"cell": {"a": 6.763, "b": 7.523, "c": 9.287, "alpha": 92, "beta": 112.87, "gamma": 106.3}, "sites": [["Cs", "2i", 0.2164, 0.1225, 0.4013], ["C", "2i", 0.2116, 0.3797, 0.7914], ["C", "2i", 0.2149, 0.3481, 0.9434], ["C", "2i", 0.2427, 0.5756, 0.7654], ["C", "2i", 0.2527, 0.4861, 0.0599], ["C", "2i", 0.2708, 0.7133, 0.88], ["C", "2i", 0.2783, 0.6741, 0.0265], ["O", "2i", 0.1864, 0.2478, 0.6937], ["O", "2i", 0.2623, 0.4429, 0.2003], ["O", "2i", 0.2646, 0.8011, 0.6063], ["O", "2i", 0.2621, 0.5274, 0.525], ["O", "2i", 0.3039, 0.9762, 0.1009], ["O", "2i", 0.3341, 0.7899, 0.2756], ["N", "2i", 0.2554, 0.6367, 0.6243], ["N", "2i", 0.308, 0.8206, 0.1378], ["H", "2i", 0.1955, 0.2062, 0.9685], ["H", "2i", 0.2925, 0.5614, 0.2674], ["H", "2i", 0.2961, 0.8563, 0.8583]], "relaxed_in": "r²SCAN+rVV10", "starting_structure": "a measured one from the Crystallography Open Database"}, "values": {"electron_mass_mₑ": 3.6, "electron_masses_by_direction_mₑ": {"at 2° from [111]": 1.6, "at 13° from [01−1]": 6.5, "at 7° from a": 22}, "electron_density_of_states_mass_mₑ": 4.8, "effective_density_of_conduction_states_at_300_K_per_cm3": 2.7e+20, "conduction_bottom_at": "zone-boundary point k = (0.5, 0, 0)", "distance_to_the_next_conduction_band_eV": 0.34, "hole_mass_mₑ": 6.2, "hole_masses_by_direction_mₑ": {"at 16° from a": 3.6, "at 4° from b": 6.2, "at 4° from the normal to the ab plane": 23}, "hole_density_of_states_mass_mₑ": 5.2, "effective_density_of_valence_states_at_300_K_per_cm3": 3e+20, "valence_top_at": "zone-boundary point k = (−0.5, 0.5, 0.5)", "distance_to_the_next_valence_band_eV": 0.23}, "ground_state": {"method": "r²SCAN+rVV10", "program": "dft", "energy_above_hull_meV_per_atom": 514, "magnetic_order": "none"}, "notes_on_the_results": {"notes": ["The remaining notes are on the crystal's structure and ground state.", "Its volume ends 6% smaller than in the measured structure from which it began."], "on_the_method": {"known_error": "We have no test on bands as narrow as its electrons' and holes', whose masses depend strongly on the functional, and whose real carriers often hop as small polarons."}}, "run_times": {"this_property": ["r²SCAN+rVV10 single point with band energies, 5 runs (36 atoms, 24 k-points): from 14 s (bands at 62 k-points) to 57 s (bands at 320 k-points) on 16 vCPUs (AMD EPYC), summing to 2.8 min.", "BoltzTraP2, band interpolation and Boltzmann transport (36 atoms, 6 bands, 596 irreducible k-points): 7 s on 4 vCPUs (AMD EPYC).", "Together these used 45 vCPU-minutes."]}}